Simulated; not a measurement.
{"reaction": "V(OMe)4 + H2O → V(OH)(OMe)3 + MeOH", "what": "Exchange of OMe in tetramethoxovanadium with H2O, in the gas", "ligands": {"OMe": "methoxo", "OH": "hydroxo"}, "about": "Each species is calculated as one uncharged molecule in vacuum, in its lowest form found, whatever its form in a real solid, liquid or vapour. Molecules are chosen to fill series, and some have never been made.", "series": ["Exchange of OMe in M(OMe)4 with H2O, in the gas", "Exchange of X in VX4 with H2O, in the gas"], "method": {"program": "The DFT code, in Gaussian basis sets, with all electrons and scalar relativity (X2C).", "structures": "Shapes, conformers and spins were searched with the learned potential OrbMol-v2. The lowest few of each spin were then relaxed in PBE0-D3(BJ), which also gave the harmonic vibrations. That used x2c-TZVPPall on C and H, and the energies' basis on other atoms.", "energies": "Single points on those structures, each with a search for lower electronic states, in x2c-TZVPPall (quadruple zeta from K on) with added diffuse functions, and with no counterpoise correction. Open shells are unrestricted, and so is a singlet where that lowers it. Each species has the spin that is lowest in ωB97M-V, which is the main method. ωB97M(2) is a double hybrid. Its second-order term can fail badly for a partly filled d shell, above all in the first row.", "CCSD(T)": "On restricted Hartree–Fock orbitals, in x2c-TZVPPall, plus MP2's change on going to x2c-QZVPPall with added diffuse functions. Hf to Hg instead have cc-pwCVTZ-PP and cc-pwCVQZ-PP, with core potentials. The valence is correlated, with any shells just under it, and the rest is frozen. It isn't extrapolated to a complete basis.", "thermal_terms": "An ideal gas at 1 bar, of rigid rotors with PBE0-D3(BJ)'s unscaled harmonic vibrations. The entropy of modes under about 100 cm⁻¹ is damped by Grimme's formula. Only one conformer counts, so entropies and free energies of floppy molecules are rough. All the methods share these terms, and the spin–orbit shift.", "charges_and_bond_orders": "Intrinsic charges and spin populations come from the DFT code's own form of intrinsic atomic orbitals, and bond orders are Wiberg–Mayer indices in similar orbitals.", "spin_orbit_coupling": "Only degenerate radicals' first-order lowering is counted, from their PBE0 orbitals, or for a free atom from the DFT code's built-in PBE atom."}, "check_against_measurements": "This reaction counts as unchecked, as the check had too few cases like it. On 30 measured exchange enthalpies (nearly all the mean, per ligand, of replacing all of a centre's halides, methyls or hydrides with HF or water), ωB97M-V is off by a mean of 5 kJ/mol (11%), and passes the marks that were set beforehand.", "check_of_the_search": "Of 139 random reactions that were searched again, with 2.5 times the effort and other random starts, 0 of 263 species and 2 of 32 saddles came out over 4 kJ/mol lower. The largest fall in a barrier was 41 kJ/mol (13%). The reaction enthalpies moved by a mean of 0.1 kJ/mol (0.04%). That leaves out 1 whose repeat hadn't ended.", "products_less_reactants": {"enthalpy_at_298_K_kJ_per_mol": {"ωB97M-V": 10.6, "PBE0-D3(BJ)": 13.3, "r²SCAN-D4": 15.4, "ωB97M(2)": 13.6, "CCSD(T)": 15.1}, "agreement": "The 5 values agree on its sign. They span 5 kJ/mol, or 45% of ωB97M-V's.", "its_parts_kJ_per_mol": {"ωB97M-V electronic energy": 9.6, "spin–orbit shift": 0.0, "PBE0-D3(BJ) zero-point energy": 4.5, "heating to 298 K": -3.4}, "PBE0-D3(BJ)_entropy_at_298_K_J_per_mol_K": 18, "ωB97M-V_Gibbs_energy_at_1_bar_kJ_per_mol": {"298 K": 5, "500 K": -1, "700 K": -7}, "D3(BJ)_dispersion's_part_of_PBE0's_value_kJ_per_mol": 2.7}, "barrier": {"path": "One step, in the reactant's spin, in which one molecule of the co-reactant binds to the centre, and passes a hydrogen to the leaving ligand's donor atom. No other mechanism was searched, and one may be faster. Any complex of the two reactants isn't calculated here. Where a Lewis acid meets a base such as NH3 or H2O, the barrier from their complex can be higher by 100 kJ/mol or more.", "search": "It's the lowest found in 40 tries with the learned potential OrbMol-v2, refined in PBE0-D3(BJ). Only the potential's own saddle, which lies close by, was followed downhill to both sides.", "check_against_measurements": "This kind of step is unchecked, as the check had no such case. A check on 9 measured activation energies (of β-hydride elimination from alkyls of B, Al and Ga, and of the decay of SiH4, Si2H6 and GeH4) missed its marks, as only 5 gave a saddle in PBE0. With ωB97M-V added for such saddles, 9 of the same cases give one, and ωB97M-V is off by a mean of 10 kJ/mol (6.3%), and most on Si2H6, whose saddle lies under its products. Its changes between like molecules are 83% off, and too few are clear for a verdict.", "from_the_separate_reactants_to_the_saddle_without_tunnelling": {"enthalpy_at_298_K_kJ_per_mol": {"ωB97M-V": 17.6, "PBE0-D3(BJ)": 16.2, "r²SCAN-D4": 7.1, "ωB97M(2)": 15.6, "CCSD(T)": 14.1}, "agreement": "The 5 values agree on its sign. They span 10 kJ/mol, or 60% of ωB97M-V's.", "its_parts_kJ_per_mol": {"ωB97M-V electronic energy": 23.0, "spin–orbit shift": 0.0, "PBE0-D3(BJ) zero-point energy": 2.2, "heating to 298 K": -7.6}, "PBE0-D3(BJ)_entropy_at_298_K_J_per_mol_K": -165, "ωB97M-V_Gibbs_energy_at_1_bar_kJ_per_mol": {"298 K": 67, "500 K": 98, "700 K": 128}, "D3(BJ)_dispersion's_part_of_PBE0's_value_kJ_per_mol": -9.8}, "saddle_in_PBE0-D3(BJ)": {"imaginary_wavenumber_cm⁻¹": 923, "breaking": [{"bond": "O–H", "length_Å": 1.23, "order": 0.4}, {"bond": "V–O", "length_Å": 1.986, "order": 0.45}], "forming": [{"bond": "O–H", "length_Å": 1.172, "order": 0.43}, {"bond": "V–O", "length_Å": 2.04, "order": 0.41}], "moving_hydrogen's_intrinsic_charge_e": 0.38, "centre's_intrinsic_charge_e": 1.53, "atoms_Å": "V 0.000 0.000 0.000; C 1.002 -1.911 -2.186; O 0.800 -0.601 -1.716; H 0.064 -2.360 -2.529; H 1.406 -2.525 -1.381; H 1.708 -1.892 -3.020; C 0.172 -2.024 2.001; O 0.553 -1.537 0.745; H -0.908 -1.924 2.149; H 0.677 -1.475 2.805; H 0.450 -3.078 2.078; C -2.657 0.843 0.695; O -1.623 -0.092 0.770; H -3.205 0.845 1.642; H -2.292 1.860 0.511; H -3.370 0.582 -0.098; C 2.322 1.147 1.259; O 1.005 1.184 0.782; H 2.630 0.118 1.466; H 2.999 1.576 0.516; H 2.387 1.734 2.178; O -0.842 0.920 -1.615; H -0.064 0.096 -2.093; H -1.775 0.852 -1.812"}}, "rates": {"method": "Transition-state theory for this one path, with no tunnelling or recrossing, for a free precursor molecule in 100 Pa of the co-reactant. It's capped where the step or its reverse would outrun the collisions of hard spheres 5 Å across. Where the two bind by over about 90 kJ/mol, most of the precursor can be held as their complex, and reacts more slowly than this. It's the forward rate alone, in the high-pressure limit, so a small molecule at a reactor's pressure can be far slower, and a surface far faster. The rates aren't checked against measurements, and an error of 10 kJ/mol changes one 8-fold at 300 °C. The methods share their entropies, whose error can be tenfold too, and isn't in the spread.", "200 °C": {"log10_of_the_rate_per_s": {"ωB97M-V": -0.4, "PBE0-D3(BJ)": -0.2, "r²SCAN-D4": 0.8, "ωB97M(2)": -0.2, "CCSD(T)": 0.0}, "spread_across_methods_in_powers_of_ten": 1.2, "in_ωB97M-V": {"set_by": "the saddle", "ΔH_kJ_per_mol": 17, "log10_of_the_prefactor_of_exp(−ΔH/RT)_per_s": 1.5}}, "300 °C": {"log10_of_the_rate_per_s": {"ωB97M-V": 0.1, "PBE0-D3(BJ)": 0.2, "r²SCAN-D4": 1.1, "ωB97M(2)": 0.3, "CCSD(T)": 0.4}, "spread_across_methods_in_powers_of_ten": 1.0, "in_ωB97M-V": {"set_by": "the saddle", "ΔH_kJ_per_mol": 18, "log10_of_the_prefactor_of_exp(−ΔH/RT)_per_s": 1.7}}, "400 °C": {"log10_of_the_rate_per_s": {"ωB97M-V": 0.5, "PBE0-D3(BJ)": 0.6, "r²SCAN-D4": 1.3, "ωB97M(2)": 0.7, "CCSD(T)": 0.8}, "spread_across_methods_in_powers_of_ten": 0.8, "in_ωB97M-V": {"set_by": "the saddle", "ΔH_kJ_per_mol": 19, "log10_of_the_prefactor_of_exp(−ΔH/RT)_per_s": 1.9}}}, "species": [{"species": "V(OMe)4", "name": "tetramethoxovanadium", "formula": "C4H12O4V", "spin": "doublet", "⟨S²⟩_in_ωB97M-V": 0.757, "starts_relaxed": {"by the learned potential": 32, "by DFT, until clearly higher": 3}, "in_PBE0-D3(BJ)": {"bonds_to_the_centre": [{"ligand": "OMe", "count": 4, "distances_Å": {"V–O": 1.772}, "bond_order": 0.93, "relaxed_force_constant_N_per_m": 389, "ligand's_intrinsic_charge_e": -0.38}], "angles_degrees": {"O–V–O": [107, 111]}, "centre's_charge_e": {"intrinsic": 1.5, "Bader": 2.15}, "centre's_intrinsic_spin_population": 1.03, "dipole_moment_D": 0.01, "highest_filled_level_eV": -6.24, "orbital_gap_eV": 4.58, "zero_point_energy_kJ_per_mol": 438.6, "entropy_at_298_K_J_per_mol_K": 509, "strongest_harmonic_infrared_bands_[cm⁻¹,km/mol]": [[663, 424], [705, 172], [1109, 627], [1118, 354], [3009, 295]], "atoms_Å": "V 0.000 0.000 0.000; C 0.335 -1.273 -2.525; O 0.438 -0.133 -1.712; H -0.707 -1.454 -2.808; H 0.719 -2.164 -2.017; H 0.918 -1.113 -3.435; C 0.254 -1.783 2.204; O 0.635 -1.378 0.916; H -0.835 -1.796 2.315; H 0.674 -1.113 2.962; H 0.634 -2.791 2.386; C -2.605 1.121 -0.246; O -1.769 0.044 0.088; H -3.599 0.940 0.169; H -2.224 2.065 0.158; H -2.695 1.218 -1.333; C 2.011 1.935 0.559; O 0.696 1.468 0.709; H 2.706 1.339 1.159; H 2.332 1.899 -0.488; H 2.060 2.972 0.902"}}, {"species": "H2O", "name": "water", "formula": "H2O", "smiles": "O", "spin": "singlet"}, {"species": "V(OH)(OMe)3", "name": "hydroxotrimethoxovanadium", "formula": "C3H10O4V", "spin": "doublet", "⟨S²⟩_in_ωB97M-V": 0.756, "starts_relaxed": {"by the learned potential": 32, "by DFT, until clearly higher": 3}, "in_PBE0-D3(BJ)": {"bonds_to_the_centre": [{"ligand": "OH", "count": 1, "distances_Å": {"V–O": 1.791}, "bond_order": 0.92, "relaxed_force_constant_N_per_m": 377, "ligand's_intrinsic_charge_e": -0.42}, {"ligand": "OMe", "count": 2, "distances_Å": {"V–O": 1.761}, "bond_order": 0.96, "relaxed_force_constant_N_per_m": 399, "ligand's_intrinsic_charge_e": -0.35}, {"ligand": "OMe", "count": 1, "distances_Å": {"V–O": 1.781}, "bond_order": 0.91, "relaxed_force_constant_N_per_m": 373, "ligand's_intrinsic_charge_e": -0.39}], "angles_degrees": {"O–V–O": [103, 109, 111, 114]}, "centre's_charge_e": {"intrinsic": 1.52, "Bader": 2.16}, "centre's_intrinsic_spin_population": 1.02, "dipole_moment_D": 1.94, "highest_filled_level_eV": -6.37, "orbital_gap_eV": 4.6, "zero_point_energy_kJ_per_mol": 364.6, "entropy_at_298_K_J_per_mol_K": 478, "strongest_harmonic_infrared_bands_[cm⁻¹,km/mol]": [[651, 170], [706, 195], [723, 200], [1117, 490], [3009, 196]], "atoms_Å": "V 0.000 0.000 0.000; O -1.337 0.830 -0.854; H -2.034 0.274 -1.211; C 1.852 -0.054 -2.174; O 1.531 0.236 -0.838; H 1.639 -1.100 -2.418; H 2.918 0.130 -2.326; H 1.286 0.586 -2.857; C 0.297 -2.779 0.422; O -0.454 -1.719 -0.113; H 1.296 -2.827 -0.026; H 0.413 -2.681 1.507; H -0.219 -3.719 0.214; C -0.971 0.371 2.660; O 0.049 0.460 1.700; H -1.798 1.043 2.412; H -0.565 0.660 3.632; H -1.361 -0.650 2.735"}}, {"species": "MeOH", "name": "methanol", "formula": "CH4O", "smiles": "CO", "spin": "singlet"}], "run_times": ["search over shapes, conformers and spins, with the learned potential OrbMol-v2, 4 runs (3 to 21 atoms): 13 to 253 s each on 4 vCPUs (AMD EPYC).", "PBE0-D3(BJ) relaxations and vibrations, in the DFT code, 2 runs (18 to 21 atoms): 814 to 1,266 s each on 8 vCPUs (AMD EPYC).", "single points in four functionals, with PBE0's charges and bond orders, in the DFT code, 3 runs (18 to 24 atoms): 272 to 500 s each on 8 vCPUs (AMD EPYC).", "PBE0-D3(BJ) relaxations and vibrations, in the DFT code, 2 runs (3 to 6 atoms): 7 to 16 s each on 4 vCPUs (AMD EPYC).", "single points in four functionals, with PBE0's charges and bond orders, in the DFT code, 2 runs (3 to 6 atoms): 13 to 20 s each on 4 vCPUs (AMD EPYC).", "CCSD(T) in a triple-zeta basis, and MP2 in a quadruple-zeta one, in the DFT code, 3 runs (18 to 24 atoms): 55 to 117 s each on one H200.", "CCSD(T) in a triple-zeta basis, and MP2 in a quadruple-zeta one, in the DFT code, 2 runs (3 to 6 atoms): 3 to 5 s each on 4 vCPUs (AMD EPYC).", "search for the saddle point, with the learned potential OrbMol-v2 (24 atoms): 1,023 s on 4 vCPUs (AMD EPYC).", "PBE0-D3(BJ) saddle search and vibrations, in the DFT code (24 atoms): 503 s on 8 vCPUs (AMD EPYC)."]}